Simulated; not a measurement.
{"formula": "LaSc2Cu6", "space_group": "P6/mmm", "property": "Bader charges", "method": {"name": "r²SCAN, with Bader's analysis of the density", "program": "our DFT code", "known_error": "In our tests on over 100 crystals, our DFT code's and VASP's mean charges of an element differed by 0.01 e in the median, and by about 0.3 e at most, in perchlorates, where our DFT code's match a calculation with all the electrons."}, "notes": ["A Bader charge is not an oxidation state: in a salt it's usually smaller, and in an alloy it also counts how the atoms share the space.", "Our own script averages the atoms' charges, and gives any maximum of the density on a bond between two like atoms of a non-metal or metalloid to those atoms.", "Electrons between the atoms, as in an electride, count as an atom's unless the density has a maximum there."], "values": {"mean_charges_e": {"La": 1.27, "Sc": 1.61, "Cu": -0.75}, "mean_basin_volumes_Å3": {"La": 20.2, "Sc": 11.8, "Cu": 18.3}}, "structure": {"cell": {"a": 7.3, "c": 3.327}, "sites": [["La", "1a", 0, 0, 0], ["Sc", "2c", "1/3", "2/3", 0], ["Cu", "6k", 0.3409, 0, 0.5]], "relaxed_in": "r²SCAN", "starting_structure": "a calculated one from the Alexandria database"}, "ground_state": {"method": "r²SCAN", "program": "our DFT code", "energy_above_hull_meV_per_atom": 90, "magnetic_order": "none"}, "run_times": {"this_property": ["Our DFT code, r²SCAN single point with Bader charges (9 atoms, 735 k-points): 42 s on 4 vCPUs (Intel Xeon)."]}}